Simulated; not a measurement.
{"formula": "Cu3Mn4ThO12", "space_group": "Im-3", "property": "plasma frequency and Fermi velocity", "method": {"name": "r²SCAN+U (U = 3 eV on Cu and 1.7 eV on Mn)", "program": "The DFT code and BoltzTraP2 26.3.1", "known_error": "In our tests on 28 metals, its plasma frequencies missed the measured ones by 13% in the median and were mostly too high, most of all in the magnets Fe and FeSn, at 1.7 and 2.6 times the measured."}, "notes": ["BoltzTraP2 interpolated the bands from 159 irreducible k-points. The sums over the Fermi surface are at 300 K, without spin–orbit coupling. The plasma frequency is Drude's, unscreened. All electrons are taken to have one mean free path λ, which isn't calculated. Correlations that make electrons heavier are left out.", "These figures depend on the U, and this method can leave a real Mott insulator metallic.", "These are the figures of the magnetic order that is given, and can change much with that order.", "The remaining notes are on the crystal's structure and ground state.", "r²SCAN+U can choose the wrong magnetic order, or give one to a crystal that really has none."], "caution": "The crystal's structure or ground state is in some doubt; see the notes after the results.", "structure": {"cell": {"a": 7.365}, "sites": [["Cu", "6b", 0, 0.5, 0.5], ["Mn", "8c", 0.25, 0.25, 0.25], ["Th", "2a", 0, 0, 0], ["O", "24g", 0, 0.1775, 0.2979]], "relaxed_in": "r²SCAN+U (U = 3 eV on Cu and 1.7 eV on Mn)", "starting_structure": "a measured one from the Crystallography Open Database"}, "values": {"plasma_frequency_eV": 2.48, "rms_fermi_velocity_1e5_m_per_s": 3.37, "resistivity_times_mean_free_path_1e-16_ohm_m2": 28.8, "spin_polarisation_of_current_percent": 100}, "ground_state": {"method": "r²SCAN+U", "program": "dft", "energy_above_hull_meV_per_atom": 0, "magnetic_order": "ferrimagnetic"}, "notes_on_the_results": {"notes": ["The mean plasma frequency is 2.48 eV for the majority spin and 0.00 eV for the minority spin, which add in squares. In these sums the two spins have 0.21 and 0.00 states per eV and atom. With one relaxation time, the current's spin polarisation is 100%, in favour of the majority spin.", "The remaining notes are on the crystal's structure and ground state.", "The Mn ions lie on a symmetry axis and, by a rough count from the net moment, may have their d level partly filled, and no run started from a Jahn–Teller distortion that alternates from ion to ion. So r²SCAN+U could have missed a gap that needs such a distortion, or an order of the orbitals or charges.", "The crystal comes out as a metal with its U, which suits insulators: a U favours moments, and an order of charges or orbitals that would open a gap can be missed."]}, "run_times": {"this_property": ["r²SCAN+U single point with band energies, 5 runs (20 atoms, 8×8×8 k-mesh, spin-polarised): from 15 s (bands at 35 k-points) to 53 s (bands at 320 k-points) on 16 vCPUs (AMD EPYC), summing to 3.1 min.", "BoltzTraP2, band interpolation and Boltzmann transport, 3 runs (20 atoms, 5 bands): from 3 s (35 irreducible k-points) to 4 s (76 irreducible k-points) on 4 vCPUs (Intel Xeon), summing to 10 s.", "Together these used 50 vCPU-minutes."]}}